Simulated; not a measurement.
{"formula": "Zr3Mn2Pd", "space_group": "P4/mmm", "property": "Bader charges", "method": {"name": "r²SCAN, with Bader's analysis of the density", "program": "our DFT code", "known_error": "In our tests on over 100 crystals, our DFT code's and VASP's mean charges of an element differed by 0.01 e in the median, and by about 0.3 e at most, in perchlorates, where our DFT code's match a calculation with all the electrons."}, "notes": ["Sites are numbered by element in the order of the structure's list, and are given only where an element's atoms differ by 0.05 e or more.", "A Bader charge is not an oxidation state: in a salt it's usually smaller, and in an alloy it also counts how the atoms share the space.", "Our own script averages the atoms' charges, and gives any maximum of the density on a bond between two like atoms of a non-metal or metalloid to those atoms.", "Electrons between the atoms, as in an electride, count as an atom's unless the density has a maximum there.", "The remaining notes are on the crystal's structure and ground state.", "r²SCAN can give a metal moments that are too large, or that the real one lacks, and can choose the wrong order.", "r²SCAN's large moments on Mn made several metals' volumes over 5% too large in our tests."], "values": {"mean_charges_e": {"Zr": 1.03, "Mn": -0.84, "Pd": -1.41}, "charges_of_unlike_sites_e": {"Zr1": 0.85, "Zr2": 1.12}, "mean_basin_volumes_Å3": {"Zr": 16.8, "Mn": 20.1, "Pd": 22.2}}, "structure": {"cell": {"a": 3.177, "c": 11.171}, "sites": [["Zr", "1a", 0, 0, 0], ["Zr", "2g", 0, 0, 0.3357], ["Mn", "2h", 0.5, 0.5, 0.1712], ["Pd", "1d", 0.5, 0.5, 0.5]], "relaxed_in": "r²SCAN", "starting_structure": "a calculated one from the Alexandria database"}, "ground_state": {"method": "r²SCAN", "program": "our DFT code", "energy_above_hull_meV_per_atom": 94, "magnetic_order": "ferrimagnetic"}, "run_times": {"this_property": ["Our DFT code, r²SCAN single point with Bader charges (6 atoms, 968 k-points, spin-polarised): 47 s on 4 vCPUs (AMD EPYC)."]}}